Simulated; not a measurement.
{"material": "amorphous SiO₂/largely crystalline HfO₂ with an oxide layer of 75% Zr and 25% Pb", "family": "dipole layers between amorphous silica and largely crystalline hafnia", "design": {"dopant": "Zr", "codopant": "Pb", "share": 25}, "added_cations_1e14_per_cm2": {"Pb": 1.81, "Zr": 5.44}, "method": "Learned potentials made this structure. NEP89 quenched the two films, and PET-MAD relaxed them, and then, with every mass set to 25 u, melted the middle of the stack at 5000 K, held it at 3200 K for 4.5 ps, cooled it to 1400 K in 9 ps and then to 100 K, and relaxed it. r²SCAN at 500 eV (PAW, Γ point, dipole correction) then relaxed it for up to 12 steps, towards 0.12 eV/Å. Atoms tagged 0 stayed where the potentials put them, and those tagged 2 moved as one body. The undoped stacks' and crystalline oxides' values were calculated beforehand in the DFT code, with the same PAW files. A threshold shift is the vacuum step of a blank, which is the same stack with a layer of HfO₂, less this stack's.", "check_against_measurements": "This method missed its check: for six elements, differences between mean shifts were 0.32 V off, where 0.25 was allowed and predicting no change gives 0.44. That supports a large change's direction, and not its size. The other quantities are unchecked. No measured shift was compared for Pb. No measured shift was compared for Zr.", "limits": "There is no silicon channel, gate metal or fixed charge, and the layer was put at the interface by hand. The potentials have no explicit long-range electrostatics. PET-MAD's energies favour large dipoles more than r²SCAN's do, so it probably exaggerates differences between layers. The slab's free faces can set its gap. The melt's height is fixed by an assumed volume for each oxide, which the added thickness mostly repeats.", "note": "This is one small glass. Its step scatters from glass to glass by 0.6 to 1.2 V, depending on the layer, so only the mean of many is a prediction. A state's shares are as the DFT code divides it among the atoms, and another division would give other shares.", "zero_of_the_shifts": "The blank only adds HfO₂ to HfO₂, which should shift nothing, yet its vacuum step lies 0.26 ± 0.05 V from that of the stack with no layer, for an unknown cause. So the zero of these shifts is unsure by about that much, and those from the blank were mostly more negative than the measured ones. This layer's mean shift is negative from the blank and positive from the stack with no layer, so the calculation doesn't show which way it moves a threshold.", "threshold_shift_of_all_cells_V": {"mean": -0.246, "standard_error": 0.059, "cells": 128, "mean_from_the_stack_with_no_layer": 0.019}, "r2SCAN": {"vacuum_step_hafnia_less_silica_eV": -1.015, "slab_gap_eV": 4.2, "highest_filled_state_shares": {"Si": 0.01, "O": 0.79, "Hf": 0.01, "Zr": 0.04, "Pb": 0.15}, "lowest_empty_state_shares": {"Si": 0.0, "O": 0.37, "Hf": 0.23, "Zr": 0.38, "Pb": 0.02}, "threshold_shift_V": -0.826, "largest_force_left_eV_per_angstrom": 0.589, "dopants": {"Pb": {"effective_coordination_number": 3.51, "oxygen_bond_angstrom": 2.367, "share_of_its_oxygens_on_Si": 0.62, "share_of_its_oxygens_on_Hf": 0.25}, "Zr": {"effective_coordination_number": 5.67, "oxygen_bond_angstrom": 2.104, "share_of_its_oxygens_on_Si": 0.24, "share_of_its_oxygens_on_Hf": 0.76}}, "Si_O_Si_bridges": 43, "oxygens_on_one_Si": 10, "O_O_bonds": 0}, "structure_from_the_learned_potentials": {"cell_angstrom": [10.5, 10.5, 29.0], "elements": "Si O O O O Si Si O O O Si O Si O O Si Si O Si Si O O O O O O O Si O O Si O O O O O O O Si O Si Si O O Si O Si O O O O Si O O O O Si O O O Si O O Si O O Si O O Si Si Si O O O O Hf O O Hf Hf O O O O O Hf O O O O O Hf O O O Hf O O O O O O Hf O O Hf Hf Hf O O O O O Hf O O Hf Hf Hf O O Hf O O Hf O O O O Hf Hf O O Hf O Hf O Hf Hf O Hf Hf O Zr Zr Pb O O Zr O O O O O O O O Pb Zr O Zr O O O Zr", "tags": "1111101001001000110101010100110100111100100110101001001000011110010110111121112112111211121211222122111121221212211111122222212121221122221222221111111111111111111111", "positions_angstrom": [[8.316, 1.931, 14.03], [8.056, 7.827, 10.211], [3.066, 8.349, 11.076], [6.994, 7.356, 16.305], [4.316, 2.441, 15.205], [1.683, 9.349, 5.777], [9.149, 6.85, 9.474], [3.358, 4.165, 8.373], [4.925, 0.256, 5.534], [10.055, 1.708, 10.365], [9.61, 0.079, 5.961], [5.833, 0.377, 8.001], [3.854, 1.556, 11.256], [0.012, 7.313, 8.653], [5.95, 8.423, 5.205], [5.747, 9.278, 8.271], [8.493, 1.947, 9.837], [3.842, 2.91, 12.149], [7.364, 8.308, 6.049], [6.78, 0.388, 11.825], [2.105, 6.207, 7.62], [0.424, 3.914, 11.761], [8.967, 1.576, 5.783], [8.971, 8.349, 17.786], [4.511, 8.769, 7.326], [5.645, 8.986, 9.806], [7.072, 8.589, 7.632], [4.584, 9.181, 5.732], [9.556, 2.242, 13.05], [2.763, 0.43, 11.651], [1.116, 0.447, 8.082], [5.292, 0.882, 11.56], [8.209, 4.13, 6.473], [3.106, 8.949, 5.054], [7.367, 3.215, 14.293], [0.854, 6.304, 12.789], [7.604, 0.756, 10.466], [6.923, 9.279, 12.02], [8.014, 2.541, 6.705], [8.266, 6.064, 8.374], [7.135, 4.665, 14.955], [0.682, 6.831, 7.249], [0.907, 7.991, 6.17], [0.753, 9.276, 11.95], [6.608, 8.216, 10.85], [1.533, 2.036, 8.067], [9.981, 1.196, 16.603], [8.243, 2.182, 8.277], [1.594, 5.404, 10.131], [2.145, 10.183, 7.089], [6.48, 2.259, 6.298], [1.98, 9.643, 10.994], [10.131, 0.107, 7.519], [10.202, 5.732, 6.593], [7.366, 0.904, 13.229], [7.892, 6.78, 5.88], [8.597, 5.654, 6.824], [3.987, 2.076, 7.107], [8.492, 9.428, 5.642], [9.717, 6.095, 10.801], [0.611, 5.47, 11.412], [3.879, 6.341, 9.628], [8.367, 3.278, 10.834], [5.31, 1.259, 6.738], [0.48, 10.253, 5.083], [3.626, 1.941, 9.697], [3.064, 2.584, 8.305], [1.465, 10.164, 9.507], [5.604, 7.102, 11.417], [2.675, 5.5, 8.94], [3.973, 6.971, 11.128], [9.794, 2.816, 11.576], [0.318, 5.41, 16.395], [1.792, 8.172, 18.16], [1.916, 9.376, 22.132], [3.643, 10.439, 16.547], [6.864, 8.946, 17.554], [6.647, 10.386, 16.175], [8.914, 9.376, 22.131], [5.005, 6.225, 16.376], [1.813, 6.832, 19.784], [3.666, 9.049, 23.945], [5.437, 10.474, 18.402], [3.792, 2.751, 20.135], [10.493, 0.234, 20.266], [1.912, 1.403, 21.931], [0.04, 4.268, 18.299], [0.005, 5.514, 20.184], [3.68, 5.53, 20.312], [5.415, 4.124, 22.131], [5.39, 5.514, 18.401], [8.916, 4.128, 22.134], [5.316, 6.94, 19.856], [8.38, 5.646, 14.677], [3.665, 1.357, 23.885], [0.164, 6.609, 23.896], [3.667, 10.488, 22.414], [7.198, 5.532, 20.254], [7.165, 6.608, 23.89], [1.916, 4.127, 22.13], [0.328, 10.305, 16.433], [7.032, 8.022, 19.525], [3.323, 6.905, 15.382], [5.537, 1.448, 19.866], [0.168, 3.798, 23.944], [0.04, 8.04, 19.968], [5.415, 7.903, 23.521], [0.164, 10.49, 22.415], [7.1, 4.193, 18.609], [7.164, 3.798, 23.946], [0.351, 2.795, 19.732], [0.164, 9.051, 23.944], [8.913, 1.404, 21.934], [3.709, 0.214, 20.262], [5.199, 1.161, 16.54], [3.792, 4.654, 16.632], [7.078, 2.829, 20.119], [8.895, 1.67, 19.836], [8.834, 6.949, 19.809], [8.914, 7.904, 23.522], [8.916, 6.655, 21.937], [3.666, 6.607, 23.893], [5.414, 2.652, 23.52], [5.413, 1.403, 21.935], [0.165, 1.357, 23.887], [2.045, 1.673, 19.822], [7.163, 9.049, 23.945], [1.854, 0.167, 18.545], [5.413, 6.651, 21.937], [8.78, 3.184, 18.355], [8.915, 2.652, 23.52], [1.914, 7.905, 23.525], [5.545, 2.651, 18.071], [4.958, 7.937, 17.746], [0.165, 5.242, 22.422], [5.416, 9.374, 22.129], [3.666, 5.241, 22.42], [7.166, 1.356, 23.892], [0.161, 9.534, 18.518], [7.166, 5.239, 22.419], [1.914, 6.655, 21.94], [1.915, 2.652, 23.517], [7.166, 10.49, 22.418], [3.665, 3.798, 23.945], [1.51, 6.234, 14.935], [2.347, 2.83, 15.862], [9.696, 8.069, 12.83], [8.868, 5.695, 18.159], [9.244, 0.679, 18.023], [3.702, 4.184, 18.649], [0.284, 2.618, 16.8], [2.594, 2.607, 17.931], [3.599, 5.876, 12.289], [6.842, 4.614, 16.543], [5.664, 5.254, 14.44], [1.692, 1.501, 14.7], [8.901, 1.366, 15.404], [3.606, 8.015, 20.003], [2.023, 9.914, 14.913], [9.066, 6.727, 16.274], [1.901, 5.224, 18.539], [4.02, 4.321, 13.479], [2.242, 4.357, 14.381], [7.292, 0.34, 20.282], [10.466, 7.629, 15.079], [3.511, 9.47, 18.493]]}, "structure_after_r2SCAN": {"cell_angstrom": [10.5, 10.5, 29.0], "elements": "Si O O O O Si Si O O O Si O Si O O Si Si O Si Si O O O O O O O Si O O Si O O O O O O O Si O Si Si O O Si O Si O O O O Si O O O O Si O O O Si O O Si O O Si O O Si Si Si O O O O Hf O O Hf Hf O O O O O Hf O O O O O Hf O O O Hf O O O O O O Hf O O Hf Hf Hf O O O O O Hf O O Hf Hf Hf O O Hf O O Hf O O O O Hf Hf O O Hf O Hf O Hf Hf O Hf Hf O Zr Zr Pb O O Zr O O O O O O O O Pb Zr O Zr O O O Zr", "tags": "1111101001001000110101010100110100111100100110101001001000011110010110111121112112111211121211222122111121221212211111122222212121221122221222221111111111111111111111", "positions_angstrom": [[8.088, 2.232, 13.786], [8.035, 7.835, 10.208], [3.063, 8.419, 11.05], [6.817, 7.628, 15.967], [4.288, 2.782, 14.834], [1.683, 9.349, 5.777], [9.132, 6.858, 9.462], [3.358, 4.165, 8.373], [4.925, 0.256, 5.534], [10.041, 1.662, 10.339], [9.61, 0.079, 5.961], [5.833, 0.377, 8.001], [3.788, 1.602, 11.231], [0.012, 7.313, 8.653], [5.95, 8.423, 5.205], [5.747, 9.278, 8.271], [8.477, 1.931, 9.825], [3.802, 2.994, 12.041], [7.364, 8.308, 6.049], [6.68, 0.427, 11.738], [2.105, 6.207, 7.62], [0.41, 3.893, 11.741], [8.967, 1.576, 5.783], [8.811, 8.596, 17.422], [4.511, 8.769, 7.326], [5.638, 8.984, 9.801], [7.072, 8.589, 7.632], [4.584, 9.181, 5.732], [9.498, 2.209, 12.996], [2.683, 0.501, 11.655], [1.116, 0.447, 8.082], [5.181, 0.834, 11.453], [8.209, 4.13, 6.473], [3.106, 8.949, 5.054], [7.283, 3.654, 13.702], [0.793, 6.331, 12.675], [7.55, 0.751, 10.402], [6.891, 9.335, 12.007], [8.014, 2.541, 6.705], [8.266, 6.064, 8.374], [7.126, 5.072, 14.478], [0.682, 6.831, 7.249], [0.907, 7.991, 6.17], [0.785, 9.32, 12.02], [6.585, 8.228, 10.863], [1.533, 2.036, 8.067], [9.66, 1.443, 16.253], [8.243, 2.182, 8.277], [1.551, 5.352, 10.073], [2.145, 10.183, 7.089], [6.48, 2.259, 6.298], [1.964, 9.685, 10.996], [10.131, 0.107, 7.519], [10.202, 5.732, 6.593], [7.153, 1.141, 13.082], [7.892, 6.78, 5.88], [8.597, 5.654, 6.824], [3.987, 2.076, 7.107], [8.492, 9.428, 5.642], [9.671, 6.031, 10.742], [0.573, 5.439, 11.346], [3.843, 6.377, 9.635], [8.37, 3.258, 10.812], [5.31, 1.259, 6.738], [0.48, 10.253, 5.083], [3.602, 1.912, 9.662], [3.064, 2.584, 8.305], [1.431, 10.159, 9.504], [5.567, 7.134, 11.439], [2.675, 5.5, 8.94], [3.928, 7.013, 11.138], [9.803, 2.784, 11.534], [0.054, 5.521, 16.094], [1.676, 8.624, 17.768], [1.778, 9.766, 21.725], [3.374, 11.221, 16.234], [6.739, 9.263, 17.154], [6.405, 10.542, 15.682], [8.777, 9.766, 21.724], [4.808, 6.716, 15.946], [1.701, 7.269, 19.395], [3.529, 9.44, 23.538], [5.336, 10.872, 17.977], [3.71, 3.134, 19.636], [10.331, 0.564, 19.87], [1.774, 1.793, 21.524], [0.004, 4.594, 18.032], [-0.057, 5.871, 19.814], [3.585, 5.909, 19.878], [5.278, 4.514, 21.724], [5.361, 5.913, 17.924], [8.778, 4.518, 21.727], [5.185, 7.298, 19.448], [8.239, 6.162, 14.063], [3.527, 1.747, 23.478], [0.027, 6.999, 23.489], [3.529, 10.879, 22.007], [7.049, 5.912, 19.862], [7.028, 6.998, 23.483], [1.779, 4.518, 21.722], [-0.061, 10.527, 15.984], [6.872, 8.404, 19.149], [3.089, 7.293, 15.064], [5.427, 1.86, 19.449], [0.03, 4.188, 23.537], [-0.09, 8.397, 19.565], [5.277, 8.293, 23.114], [0.027, 10.881, 22.008], [7.054, 4.572, 18.188], [7.026, 4.188, 23.539], [0.194, 3.135, 19.482], [0.027, 9.441, 23.537], [8.775, 1.794, 21.527], [3.557, 0.612, 19.834], [5.193, 1.51, 16.151], [3.756, 5.06, 16.205], [6.948, 3.229, 19.695], [8.764, 2.026, 19.464], [8.674, 7.346, 19.426], [8.777, 8.294, 23.115], [8.779, 7.045, 21.53], [3.529, 6.998, 23.486], [5.277, 3.042, 23.113], [5.275, 1.793, 21.528], [0.027, 1.748, 23.48], [1.916, 2.076, 19.427], [7.026, 9.439, 23.538], [1.651, 0.611, 18.11], [5.275, 7.041, 21.53], [8.732, 3.517, 18.0], [8.778, 3.042, 23.113], [1.777, 8.295, 23.118], [5.499, 3.05, 17.583], [4.774, 8.383, 17.313], [0.028, 5.633, 22.015], [5.279, 9.764, 21.722], [3.529, 5.631, 22.013], [7.028, 1.747, 23.485], [-0.003, 9.874, 18.121], [7.028, 5.63, 22.012], [1.776, 7.045, 21.533], [1.778, 3.043, 23.11], [7.029, 10.881, 22.011], [3.528, 4.189, 23.538], [1.394, 6.289, 14.737], [2.16, 2.644, 15.532], [9.56, 8.079, 12.698], [8.768, 6.012, 17.904], [8.99, 0.936, 17.695], [3.568, 4.621, 18.19], [0.152, 2.712, 16.352], [2.18, 3.224, 17.648], [3.489, 5.947, 12.267], [7.356, 4.987, 16.069], [5.575, 5.575, 14.247], [1.503, 1.552, 14.165], [8.375, 1.847, 15.322], [3.494, 8.43, 19.589], [1.73, 9.947, 14.507], [8.848, 6.858, 15.963], [1.807, 5.765, 18.085], [3.957, 4.338, 13.472], [2.11, 4.361, 14.291], [7.135, 0.722, 19.901], [10.388, 7.742, 14.854], [3.351, 9.918, 18.098]]}, "run_times": ["melt and quench of 2 cells with the learned potential PET-MAD, 64 runs (166 atoms): 2,293 to 5,320 s each on 4 vCPUs (AMD EPYC, Intel Xeon).", "r²SCAN relaxation, 128 runs (166 atoms): 128 to 1,080 s each on 16 vCPUs (AMD EPYC, Intel Xeon).", "HSE06 single point, 4 runs (166 atoms): 468 to 737 s each on 16 vCPUs (AMD EPYC, Intel Xeon)."]}